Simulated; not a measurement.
{"formula": "SrCuScS3", "space_group": "Cmcm", "property": "point defect", "of": {"defect": "Dy on Sr's site"}, "method": {"name": "HSE06 supercell at one k-point, with the atoms held where r²SCAN left them after a search in PBEsol, and corrected for its size, with the 4f electrons of Dy held in the core, as many as Dy³⁺ has", "program": "VASP 6.6.1, with our DFT code for the band gap and the permittivities, and pydefect 0.10.1 for the correction", "known_error": "This sort of defect wasn't checked systematically, but donors' levels deeper than 0.1 eV were 0.3 eV from measured ones on average, and anion vacancies' 0.5 eV; any level at which the 4f shell of Dy gains or loses an electron is missing, and so is any charge that needs one."}, "notes": ["Charges from +1 to −1 were calculated, in a supercell of 60 atoms whose images lie 9.7 Å apart. There, at one mean-value k-point, away from Γ, VASP relaxed ten defect structures with PBEsol, and then, with r²SCAN, the best at each charge that the defect held. A relaxation stops, often at its first step in the second functional, once it is predicted to gain under 4 meV more in the first or 8 meV in the second, and that gain is counted. One that runs out of steps may have up to 50 meV left. The size correction (after Kumagai and Oba) uses a static permittivity of 13 to 21 by axis.", "Only the nearest neighbours are listed, so longer bonds may be left out.", "A shallow level's depth isn't the hybrid's own, since the model takes its mass and permittivity from the study in r²SCAN.", "The remaining notes are on the crystal's structure and ground state.", "r²SCAN puts Cu's and Ag's filled d levels too high, so such a compound's gap is typically 0.6 to 1.1 eV too narrow, and can close."], "caution": "Some of these results are doubtful; see the notes after them.", "values": {"host_band_gap_eV": 1.89, "stable_charges": [1, 0], "transition_levels": [{"charges": "+1/0", "above_valence_band_eV": 1.85, "below_conduction_band_eV": 0.04, "kind": "shallow donor"}]}, "structure": {"cell": {"a": 3.827, "b": 12.906, "c": 9.744}, "sites": [["Sr", "4c", 0, 0.2522, 0.25], ["Cu", "4c", 0, 0.5292, 0.25], ["Sc", "4a", 0, 0, 0], ["S", "4c", 0, 0.9275, 0.25], ["S", "8f", 0, 0.3679, 0.5587]], "relaxed_in": "r²SCAN", "starting_structure": "a calculated one, made by putting other elements into a structure from the Materials Project or the Crystallography Open Database and relaxing it with the learned potential PET-OMat"}, "ground_state": {"method": "r²SCAN", "program": "our DFT code", "energy_above_hull_meV_per_atom": 0, "magnetic_order": "none"}, "notes_on_the_results": {"notes": ["VASP then ran HSE06 on two of the defect's structures and on the perfect cell, with the atoms held. Those are the states that were stable in r²SCAN or might become so, and the hybrid hasn't tested any other charge. The valence-band top is the perfect cell's highest level, moved by r²SCAN's step from its k-point to the true top, and the gap of 1.9 eV is HSE06's by our DFT code.", "As the Fermi level rises through the gap, the defect's charge goes from +1 to 0. (+1/0) is shallow: no deeper state of its electron was found, and a hydrogen-like model with a calculated band mass of 0.76 free-electron masses binds it by roughly 0.035 eV. No negative state was found to be stable in the gap.", "Counting from the valence-band top, the study from r²SCAN's energies, in the same gap, has (+1/0) shallow, about 0.035 eV from the conduction-band bottom by a hydrogen-like model.", "At a charge of +1, it has 8 S at 2.88 to 3.39 Å and 3 Cu at 3.34 to 3.61 Å, where Sr had 8 S at 2.96 to 3.36 Å and 3 Cu at 3.46 to 3.57 Å.", "In HSE06 some of the charge is in a band at a charge of 0, so that state is left out.", "The 4f electrons of Dy are held in the core, so any band edge, level or trapping that they would bring is left out. At a charge of −1 the extra electrons spread widely from each of the search's usual starting structures that settled in PBEsol, whose conduction band lies too low. So four distorted starting structures were relaxed again at a k-point where that band lies 0.33 eV higher. None gave a settled structure with those electrons localised in the gap. A DX centre isn't ruled out.", "These further numbers aren't settled. A state at a charge of 0 isn't counted, since some of the charge is in a band. If it is counted, then by HSE06's own states, at +1 and 0, (+1/0) lies 0.03 eV inside the conduction band. The energy of so spread an electron depends on the cell. At its one k-point, the perfect crystal's lowest empty level lies 0.32 eV above the conduction-band bottom, and the electron gains up to 0.11 eV by exchange with itself."]}, "run_times": {"this_property": ["Our DFT code, r²SCAN single point (12 atoms, 48 k-points): 9 s on 4 vCPUs (Intel Xeon).", "Our DFT code, HSE06 single point with band energies (12 atoms, 96 k-points, bands at 1 k-point): 73 s on 16 vCPUs (AMD EPYC).", "Our DFT code, r²SCAN single point with band energies (12 atoms, 96 k-points, bands at 4 k-points): 16 s on 4 vCPUs (Intel Xeon).", "Our DFT code, r²SCAN DFPT Γ-point phonons, permittivity and Born charges with their ground state (12 atoms, 96 k-points, further k-points of its own for the field's response): 53 s on 16 vCPUs (AMD EPYC).", "pydefect, finite-size charge corrections, 10 runs: 2 to 3 s each on 4 vCPUs, summing to 25 s.", "Its runs, timed or not, include those on the perfect crystal, and the semilocal search for the defect's structures."]}}